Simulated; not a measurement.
{"formula": "Rb4NpO5", "space_group": "I4", "property": "effective masses", "method": {"name": "r²SCAN without spin–orbit coupling or phonons, as the bare bands' conductivity masses, averaged over each edge's carriers at 300 K", "program": "The DFT code and BoltzTraP2 26.3.1"}, "notes": ["A carrier's mass is the harmonic mean over directions.", "The distance to the next band is the least at one k-point, among the states within 0.1 eV of the edge.", "The masses are averaged over magnetic domains.", "The moments are held in their order, which a real crystal may have lost at 300 K. Another order, even of nearly the same energy, can halve or double a heavy mass.", "Values are capped at 50 mₑ. A heavier mass is only rough, and the interpolation's noise can make it far too light.", "In reality an actinide's 5f bands are much changed by spin–orbit coupling and by correlation, which are left out, so the figures for any edge that is made of them are only a rough guide.", "The remaining notes are on the crystal's structure and ground state.", "A partly filled 5f shell has several states in r²SCAN, and a calculation can end in one that is up to 0.1 eV per atom above the lowest, with another gap and another ranking of the magnetic orders.", "The ground state's moments on neptunium are the spins alone, without the orbital moments that spin–orbit coupling brings. The real moments on neptunium, and their order, may be quite different, or they may vanish.", "r²SCAN puts the filled 5f levels of neptunium too high and the empty ones too low, so the real gap may be much wider than r²SCAN's, as it was by 1.5 to 2 eV in our tests of three dioxides.", "With spin–orbit coupling a gap in r²SCAN is usually too narrow, so it needn't be nearer the real one than the gap without.", "r²SCAN can choose the wrong magnetic order, or give one to a crystal that really has none."], "caution": "Some of these results are doubtful; see the notes after them.", "values": {"electron_mass_mₑ": "over 50", "electron_masses_by_direction_mₑ": {"in the ab plane": "over 50", "along c": "over 50"}, "electron_density_of_states_mass_mₑ": 26, "effective_density_of_conduction_states_at_300_K_per_cm3": 3.4e+21, "distance_to_the_next_conduction_band_of_its_spin_eV": 0.33, "hole_mass_mₑ": "over 50", "hole_masses_by_direction_mₑ": {"in the ab plane": "over 50", "along c": "over 50"}, "hole_density_of_states_mass_mₑ": 31, "effective_density_of_valence_states_at_300_K_per_cm3": 4.2e+21, "distance_to_the_next_valence_band_of_its_spin_eV": 0.62}, "structure": {"cell": {"a": 8.691, "c": 5.479}, "sites": [["Rb", "8c", 0.0983, 0.3, 0], ["Np", "2a", 0, 0, 0.4817], ["O", "2a", 0, 0, 0.0972], ["O", "8c", 0.073, 0.218, 0.4989]], "relaxed_in": "r²SCAN", "starting_structure": "a calculated one from the Alexandria database"}, "ground_state": {"method": "r²SCAN", "program": "dft", "energy_above_hull_meV_per_atom": 7, "magnetic_order": "antiferromagnetic"}, "notes_on_the_results": {"notes": ["Electrons: 2400 mₑ in the ab plane and 340 along c, with a harmonic mean of 790. Their density-of-states mass, with all bands and valleys, is 26.2 mₑ. At the edge's own wavevector, the next band of its spin lies 0.38 eV higher. Among the states within 0.1 eV of the edge, that vertical distance falls to about 0.33 eV.", "Holes: 3400 mₑ in the ab plane and 8500 along c, with a harmonic mean of 4300. Their density-of-states mass, with all bands and valleys, is 30.5 mₑ. At the edge's own wavevector, the next band of its spin lies 0.72 eV lower. Among the states within 0.1 eV of the edge, that vertical distance falls to about 0.62 eV.", "The gap of these bands, 1.79 eV, is well under HSE06's, 3.81, so their edges may be other states than the real ones, or have other shapes.", "The magnetic cell is twice as large as the crystal's primitive cell. That folds the bands, so the next band can be the same one, brought from another wavevector."], "on_the_method": {"known_error": "We have no test on magnets or on bands as narrow as its electrons' and holes', whose masses depend strongly on the functional, and whose real carriers often hop as small polarons."}}, "run_times": {"this_property": ["r²SCAN single point with band energies, 5 runs (20 atoms, 128 k-points, spin-polarised): from 3.3 min (bands at 36 k-points) to 7.9 min (bands at 320 k-points) on 16 vCPUs (Intel Xeon), summing to 27 min.", "BoltzTraP2, band interpolation and Boltzmann transport (20 atoms, 12 bands, 74 irreducible k-points): 5 s on 4 vCPUs (AMD EPYC).", "Together these used 7.3 vCPU-hours."]}}